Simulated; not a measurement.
{"material": "amorphous Si₅₀La₃₉Zr₁₁ oxynitride with 20% N", "nominal_atomic_percent": {"La": 14.77, "N": 12.43, "O": 49.71, "Si": 18.93, "Zr": 4.17}, "how_its_cells_were_made": "The learned potential PET-MAD-S 1.6 cooled 6 melts of about 100 atoms (starting temperature 4000 to 4300 K) at 87 to 94 K/ps, with its pressure corrected to DFT's, to 45% of their starting temperature, and then to 300 K in a few ps. VASP, in r²SCAN+rVV10 without spin, then relaxed each glass's atoms and volume at 0 K. Springs kept the hot anions from pairing. So fast a quench leaves more disorder than a real glass has, and the composition may really crystallise or unmix.", "cell": "Number 2 of 6. One cell's values scatter about the glass's.", "atoms_in_the_cell": {"La": 15, "N": 13, "O": 49, "Si": 19, "Zr": 4}, "structure": {"method": "A learned potential's quench, last relaxed in r²SCAN+rVV10 by our DFT code.", "cubic_cell_side_angstrom": 11.238, "positions_angstrom": {"La": [[2.78, 4.72, 4.11], [6.89, 4.05, 4.38], [10.32, 7.01, 5.95], [10.42, 5.93, 1.08], [0.3, 3.9, 9.06], [3.02, 0.94, 9.24], [6.52, 1.91, 8.39], [2.16, 9.57, 5.13], [10.21, 9.7, 2.54], [7.82, 6.13, 9.18], [5.28, 1.8, 1.5], [4.75, 6.46, 1.75], [5.3, 9.91, 7.19], [2.16, 9.55, 0.9], [8.77, 0.77, 5.76]], "N": [[2.5, 3.29, 10.23], [7.82, 3.05, 6.36], [7.14, 9.02, 8.75], [5.84, 10.82, 2.21], [2.9, 5.32, 6.75], [6.27, 1.56, 4.13], [3.93, 7.89, 6.08], [0.06, 11.09, 6.47], [0.32, 5.68, 3.55], [8.73, 7.76, 4.1], [6.48, 8.0, 2.43], [8.05, 5.56, 2.47], [9.59, 5.06, 10.37]], "O": [[9.68, 4.54, 5.07], [5.13, 6.0, 4.24], [1.09, 5.41, 10.88], [10.42, 2.68, 6.84], [1.49, 10.51, 2.94], [0.29, 8.36, 4.15], [6.53, 9.34, 0.07], [7.13, 0.16, 7.06], [5.4, 10.98, 9.44], [3.96, 5.21, 10.78], [8.68, 9.22, 6.3], [2.61, 7.13, 3.43], [2.41, 0.87, 4.95], [5.65, 5.81, 6.74], [3.12, 0.68, 1.14], [9.63, 5.07, 7.52], [4.85, 10.7, 4.84], [1.29, 7.48, 6.35], [7.95, 3.4, 0.66], [9.83, 2.41, 10.15], [0.54, 1.94, 1.73], [0.69, 7.75, 1.72], [1.81, 2.28, 7.66], [2.68, 4.67, 1.7], [0.3, 0.46, 9.27], [6.66, 5.74, 0.1], [10.26, 0.95, 3.76], [2.85, 10.13, 7.47], [9.36, 7.64, 8.11], [10.89, 10.22, 0.41], [0.79, 3.23, 4.51], [7.85, 0.13, 10.22], [6.45, 8.07, 5.63], [4.29, 8.7, 1.25], [4.49, 1.17, 7.21], [0.62, 9.19, 8.44], [7.47, 10.26, 4.35], [2.76, 7.6, 8.49], [2.66, 9.87, 9.96], [9.36, 1.03, 1.33], [5.88, 4.1, 2.06], [5.04, 2.53, 10.41], [7.62, 3.72, 9.32], [9.57, 10.34, 8.51], [9.1, 7.87, 1.48], [4.66, 3.6, 5.74], [4.73, 4.02, 8.41], [10.01, 3.43, 2.76], [3.64, 2.45, 3.35]], "Si": [[5.22, 6.97, 5.56], [9.27, 3.81, 6.57], [5.83, 9.27, 1.54], [2.42, 4.63, 0.11], [2.73, 6.99, 6.93], [2.23, 9.13, 8.61], [10.84, 4.23, 3.95], [7.19, 4.75, 1.26], [4.42, 4.69, 6.96], [6.74, 10.17, 9.95], [8.0, 7.28, 2.59], [6.12, 11.12, 3.81], [8.62, 9.07, 7.99], [4.13, 3.78, 9.93], [10.29, 1.82, 2.38], [8.76, 3.61, 10.47], [7.78, 8.76, 4.98], [11.16, 10.63, 8.08], [1.01, 7.2, 3.23]], "Zr": [[2.09, 1.21, 2.73], [9.86, 0.35, 10.65], [0.87, 1.68, 6.11], [4.41, 1.56, 5.24]]}}, "density": {"method": "The volume that VASP's r²SCAN+rVV10 gave after the learned potential's quench.", "known_error": "It was 4% from the measured density (root mean square) in 45 oxide glasses and dense films.", "g_per_cm3": 4.62}, "thermal_conductivity": {"method": "Calculated by the harmonic theory of Allen and Feldman, in r²SCAN+rVV10 without spin, by our plane-wave PAW DFT code. That relaxed the cell's atoms again at its volume, to 0.003 eV/Å, and found its force constants by perturbation theory, at 500 eV and Γ. They were interpolated to 4×4×4 wavevectors, with the long-ranged forces of the Born charges. A mode's diffusivity sums its couplings to the others by the heat flux, and we gave that sum's delta function a Gaussian's standard deviation of 1.2 meV, which is four spacings of the lower half of the modes. The modes have Bose–Einstein statistics, and the structure is frozen at every temperature. Anharmonicity, the long free paths of sound waves, any electrons' heat and a film's interfaces are left out.", "known_error": "It usually reads low, and it failed its check on films. For about 55 bulk oxide glasses at room temperature, it gave a median 0.8 of the measured value, and 0.65 to 1.1 for eight in ten. About a quarter of those were measured as diffusivities, which we multiplied by our own heat capacities. For 19 oxide and nitride films the median was 0.8 too, but that range was 0.5 to 1.6, and it predicted the changes between one laboratory's films no better than assuming none. In–Zn and In–Ga–Zn oxides read 0.45 to 0.75, and no oxide of Hf or Zr could be checked. Other temperatures are nearly unchecked, and the cold values can be much lower still, as Si₃N₄'s was at 100 K.", "at_300_k_w_per_m_k": 0.638, "along_x_y_and_z_at_300_k_w_per_m_k": [0.585, 0.665, 0.664], "by_temperature_w_per_m_k": {"100 K": 0.335, "150 K": 0.452, "200 K": 0.535, "250 K": 0.594, "300 K": 0.638, "400 K": 0.696, "500 K": 0.73, "600 K": 0.752}}, "dielectric_response": {"method": "Perturbation theory in r²SCAN+rVV10 by our DFT code, on a shifted 2×2×2 mesh, with the ions' part from the harmonic modes at Γ. One soft mode can dominate that part in a cell.", "known_error": "These weren't themselves checked against measurements. In 356 oxide cells both constants were a median 2% above those of a method in VASP, whose static constant erred by about 25% against measured oxides. That one was 1.6 to 1.8 times too high for five of nine films with much La or Zr, and only 0.4 to 0.6 of the four highest measured constants, those of Nb₂O₅, SrTa₂O₆, LaLuO₃ and a bismuth borate.", "electronic_dielectric_constant": 3.68, "static_dielectric_constant": 14.4, "mean_born_charges_e": {"La": 4.05, "N": -2.5, "O": -2.16, "Si": 3.14, "Zr": 4.44}}, "run_times": ["r²SCAN+rVV10 relaxation, perturbation theory with a field and Allen–Feldman sums in our DFT code (100 atoms): 570 s on 16 vCPUs (AMD EPYC)."]}